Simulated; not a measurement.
{"formula": "Sr2MgZn2Sn2(PO4)4", "space_group": "P1", "property": "orbital make-up of the electronic states", "method": {"name": "r²SCAN, with Löwdin's projections of the states", "program": "our DFT code", "known_error": "In our tests on 61 crystals, our DFT code and VASP agreed within 0.05 eV on a centre and 1 point on a share nine times in ten, but another choice of orbitals often changes a share by 10 to 60% of itself, and typically moves a centre by 0.1 eV, or by 0.3 for an early metal's d and 0.7 for a metal's p."}, "notes": ["Our DFT code projects the states on free atoms' orbitals, made orthogonal by Löwdin's method, and our own script averages over energy, so counts and shares are approximate.", "A shell's centre is the mean energy of the middle 80% of its filled states, over all its element's atoms, and its marks are the means around their 10% and 90% points. Its count includes its share of the bonds, so a formally empty shell has one too.", "What a shell has below the lowest energy that is counted, as in the 2s bands of N, O and F, is left out, so its count can be short.", "In our tests against measurement (in arXiv:1505.05245 and arXiv:2007.11150), r²SCAN put the d states of Zn and Cd 1.6 to 3.2 eV too high.", "Energies are from the valence-band top, and states are counted down to −12 eV, or −17 for Zn 3d and Sn 5s. A shell may have gaps between its marks, so its centre is a mean and needn't be a level. Weight in a distant band can pull a mark far out, and the centre too.", "The shares of the highest filled and the lowest empty state are means over any states that are degenerate with them. Those within 0.3 eV can differ, since a flatter band nearby can outweigh that state.", "The rest of the states lies in shells that aren't named, such as most elements' outer s, or in no orbital, as between the atoms. Most metals' empty p shells aren't projected on, so their neighbours' counts and shares take in part of that weight.", "The empty d shell of Sr is projected on for the shares, and not for the counts.", "The d shell of Sr is wide enough to take in part of the neighbours' states, so its weight in the filled states can be too high.", "These states are calculated without spin–orbit coupling, which would split Sn 5p.", "The remaining notes are on the crystal's structure and ground state.", "The gap in r²SCAN is typically 20 to 30% too narrow, by our tests."], "caution": "The crystal's structure or ground state is in some doubt; see the notes after the results.", "structure": {"cell": {"a": 5.262, "b": 8.013, "c": 9.887, "alpha": 105.26, "beta": 94.44, "gamma": 90.56}, "sites": [["Sr", "1a", 0, 0, 0], ["Sr", "1a", 0.45, 0.445, 0.9555], ["Mg", "1a", 0.4319, 0.3978, 0.5849], ["Zn", "1a", 0.0101, 0.6747, 0.6902], ["Zn", "1a", 0.5243, 0.8653, 0.305], ["Sn", "1a", 0.8188, 0.8735, 0.5313], ["Sn", "1a", 0.9884, 0.4261, 0.3074], ["P", "1a", 0.4689, 0.2099, 0.2358], ["P", "1a", 0.5119, 0.7974, 0.7479], ["P", "1a", 0.9531, 0.2793, 0.7215], ["P", "1a", 1.0029, 0.6995, 0.1565], ["O", "1a", 0.048, 0.2458, 0.8612], ["O", "1a", 0.1261, 0.4323, 0.6993], ["O", "1a", 0.1515, 0.6741, 0.0282], ["O", "1a", 0.1917, 0.7172, 0.2892], ["O", "1a", 0.2728, 0.8333, 0.8274], ["O", "1a", 0.2725, 0.309, 0.1601], ["O", "1a", 0.3572, 0.0261, 0.2062], ["O", "1a", 0.4509, 0.6486, 0.6127], ["O", "1a", 0.5009, 0.3003, 0.3926], ["O", "1a", 0.5958, 0.9618, 0.7075], ["O", "1a", 0.6758, 0.3401, 0.7238], ["O", "1a", 0.7254, 0.215, 0.1709], ["O", "1a", 0.7316, 0.7418, 0.8378], ["O", "1a", 0.8175, 0.8475, 0.1677], ["O", "1a", 0.83, 0.5346, 0.1494], ["O", "1a", 0.9891, 0.1268, 0.5927]], "relaxed_in": "r²SCAN", "starting_structure": "a calculated one from the Alexandria database"}, "values": {"filled_shells": {"Zn 3d": {"electrons_per_atom": 10.0, "centre_eV": -6.15, "lower_mark_eV": -7.1, "upper_mark_eV": -4.8}, "Sn 5s": {"electrons_per_atom": 1.6, "centre_eV": -5.24, "lower_mark_eV": -9.1, "upper_mark_eV": -1.8}, "Sn 5p": {"electrons_per_atom": 1.6, "centre_eV": -3.1, "lower_mark_eV": -7.1, "upper_mark_eV": -0.1}, "P 3p": {"electrons_per_atom": 1.0, "centre_eV": -6.87, "lower_mark_eV": -8.0, "upper_mark_eV": -4.7}, "O 2p": {"electrons_per_atom": 5.1, "centre_eV": -4.66, "lower_mark_eV": -8.0, "upper_mark_eV": -2.4}}, "shares_within_0.3_eV_of_the_valence_band_top_percent": {"Sn 5p": 48, "O 2p": 24, "Sn 5s": 2, "Zn 3d": 2, "P 3p": 1, "the rest": 22}, "shares_within_0.3_eV_of_the_conduction_band_bottom_percent": {"Sn 5p": 50, "O 2p": 10, "Sn 5s": 6, "Sr 4d": 2, "P 3p": 1, "the rest": 30}, "shares_of_the_highest_filled_state_percent": {"Sn 5p": 49, "O 2p": 25, "Sn 5s": 3, "Zn 3d": 2, "P 3p": 1, "the rest": 20}, "shares_of_the_lowest_empty_state_percent": {"Sn 5p": 51, "O 2p": 9, "Sn 5s": 3, "Sr 4d": 2, "P 3p": 1, "the rest": 34}}, "ground_state": {"method": "r²SCAN", "program": "our DFT code", "energy_above_hull_meV_per_atom": 112, "magnetic_order": "none"}, "notes_on_the_results": {"notes": ["The remaining notes are on the crystal's structure and ground state.", "Started from a learned potential's guess instead, DFT relaxes the crystal into another form, with space group P1 and 14.83 Å³ per atom, which is 4 meV per atom lower.", "Another structure of this formula, one from the Materials Project in space group P1 too but with its atoms arranged differently, lies 7 meV per atom below the crystal."]}, "run_times": {"this_property": ["Our DFT code, r²SCAN single point with density of states, 2 runs (27 atoms, 60 k-points, 462-point k-mesh for the density of states): 4.2 to 4.7 min each on 16 vCPUs (Intel Xeon).", "Of these, the runs added for the analysis of the shells (methods run: r²SCAN) used 67 vCPU-minutes.", "Of these, the runs added for the analysis of the band edges (methods run: r²SCAN) used 74 vCPU-minutes.", "A calculation may also rest on runs that weren't added for it."]}}